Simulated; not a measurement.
{"formula": "Mg3(TeO3)2Br2", "space_group": "C2/m", "property": "refractive index and optical absorption", "method": {"name": "r²SCAN+rVV10 by independent particles, moved to HSE06's gap, without excitons, local fields, phonons or spin–orbit coupling", "program": "dft", "known_error": "In our tests on 54 crystals with direct gaps over 1.2 eV, it missed the refractive index measured below the gap by 3% on average, while Abbe numbers were about a quarter too high, and absorption near the edge was often only half the measured."}, "notes": ["Local fields would lower the index and the absorption most for light polarised perpendicular to its layers. In our tests on four layered semiconductors, that index less the one within the layers was 0.2 to 0.6 too high, so a large birefringence may be half the real one, and a small one many times too small or of the wrong sign. If p, d or f levels of Te form a band edge, spin–orbit coupling mixes them, which can brighten a weak or forbidden transition, though not one that parity forbids, and can shrink the spread between polarisations.", "Coordinates of k are in the reciprocal axes of the conventional cell.", "The remaining notes are on the crystal's structure and ground state.", "The gap in r²SCAN+rVV10 is typically 20 to 30% too narrow, by our tests."], "caution": "Some of these results are doubtful; see the notes after them.", "structure": {"cell": {"a": 9.495, "b": 6.49, "c": 8.055, "beta": 112.03}, "sites": [["Mg", "2a", 0, 0, 0], ["Mg", "4i", 0.4375, 0, 0.1456], ["Te", "4i", 0.1495, 0, 0.7336], ["Br", "4i", 0.2774, 0, 0.3559], ["O", "4i", 0.3562, 0, 0.8714], ["O", "8j", 0.0839, 0.1951, 0.862]], "relaxed_in": "r²SCAN+rVV10", "starting_structure": "a calculated one, made by putting other elements into a structure from the Materials Project or the Crystallography Open Database and relaxing it with the learned potential PET-OMat"}, "values": {"refractive_index_at_long_wavelengths": 1.88, "electronic_permittivity": 3.52, "refractive_index_at_589_nm": 1.92, "refractive_index_at_589_nm_by_polarisation": {"at 35° from c": 1.84, "at 13° from a": 1.94, "along b": 1.98}, "birefringence_at_long_wavelengths": 0.115, "birefringence_at_589_nm": 0.141, "abbe_number": 26, "onset_of_direct_absorption_at_1_per_μm_eV": 4.69, "onset_above_band_gap_eV": 0.22, "onset_of_direct_absorption_at_10_per_μm_eV": 4.88, "direct_absorption_at_589_nm_per_μm": 0, "efficiency_of_an_ideal_solar_cell_0.5_μm_thick_by_direct_absorption_percent": 0.0}, "ground_state": {"method": "r²SCAN+rVV10", "program": "dft", "energy_above_hull_meV_per_atom": 10, "magnetic_order": "none"}, "notes_on_the_results": {"notes": ["Every transition is moved up by 0.79 eV, which makes the least direct gap 4.52 eV, as in HSE06. The band gap in HSE06 is 4.47 eV, and without phonons nothing is absorbed between the two.", "The transition across r²SCAN+rVV10's least direct gap, at a point near k = (0, 0.36, 0), is weak: its Kane energy 2|p|²/m is 0.11 eV, as a mean over polarisations. The first transition at that point whose mean Kane energy is 1 eV or more lies 0.25 eV higher.", "Some polarisation reaches 1 per μm at 4.61 eV, and at 4.84 eV all of them do, a spread of 0.23 eV. The first polarisation lies at 54° from a and the last along c, 56° apart.", "Up to 12 eV, the mean ε₂, smoothed by 0.1 eV, has peaks of 3.9 at 6.7 eV, 4.0 at 8.8 eV and 4.1 at 10.0 eV.", "Spin–orbit coupling, which is left out, narrows the least direct gap by 0.06 eV, and may move the onsets by as much.", "The onsets share the error of HSE06's gap. In our tests on crystals other than halides to which it gave 4 to 6 eV, HSE06 missed 14 measured band gaps by 0.4 eV on average, nearly always too narrow, and 28 edges of absorption by as much, either way."]}, "run_times": {"this_property": ["HSE06 single point with band energies (13 atoms, 30 k-points, bands at 6 k-points): 15 s on 16 vCPUs (AMD EPYC).", "r²SCAN+rVV10 single point with independent-particle optics (13 atoms, 75 k-points, 103 bands, k·p interpolation between the k-points): 1.8 min on 4 vCPUs (Intel Xeon).", "r²SCAN+rVV10 single point with independent-particle optics (13 atoms, 75 k-points, 1 k-point for the optics, 26 empty bands): 44 s on 4 vCPUs (Intel Xeon).", "Together these used 14 vCPU-minutes."]}}